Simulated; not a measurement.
{"material": "amorphous Ta₅₂Lu₂₉Al₁₉ oxide", "family": "amorphous high-κ oxides", "design": {"base": "Ta", "second": "Al", "second_percent": 19, "third": "Lu", "third_percent": 29, "fourth": null, "fourth_percent": 0, "nitrogen": 0}, "nominal_atomic_percent": {"Al": 6.29, "Lu": 9.6, "O": 66.89, "Ta": 17.22}, "method": "One cell of this glass, which learned potentials quenched from the melt and DFT then relaxed. One cell's values scatter about the glass's. Springs kept the hot anions from pairing. So fast a quench leaves more disorder than a real glass has, and the composition may really crystallise or unmix. VASP then calculated the cells in r²SCAN+rVV10 at one k-point, without spin. A cell counts as relaxed if no force is over 0.15 eV/Å. A learned potential proposes how the ions follow a strain or a field, and directions in which it slides are pinned. That can leave one cell's modulus a fifth too high. The moduli are Voigt's averages, an upper bound. Neighbours are counted within 1.32 times the cation's usual distance to its three nearest anions, and their means are over the cations. The mean bond length averages each kind of bond's median. The formation energy is from the elements' crystals and molecules, whose runs had their own cutoff and k-meshes, with no correction. The electrons' responses are plain r²SCAN's. The spectrum is of independent electrons on a finer mesh, with the empty bands raised by HSE06's shift. Tauc's line is fitted where α is 30,000 to 200,000 per cm, and no gap is given where it ends well below the cells' lowest transitions. The index is at 633 nm, from ε∞ in a finite field, with that spectrum's dispersion.", "check_against_measurements": {"summary": "Against measurements on dense films and bulk glasses of oxides and oxynitrides, this method's mean error, and its root-mean-square error in a change, were: density 1% low and 5% (45 cases); Young's modulus 18% low and 21% (29 cases); index 1% high and 3% (34 cases); dielectric constant κ 3% low and 37% (76 cases); Tauc gap 13% low and 23% (31 cases, and 1 with no value). Over amorphous materials of all sorts, they were 1% high and 2% for 50 bond lengths, and 1% high and 13% for 53 coordination numbers. No formation energy or thermal conductivity was compared.", "properties": {"density": {"bar": "met", "least_change_taken_as_resolved": "12%"}, "Young's modulus": {"bar": "missed, with an error in a change of 21% (23% among films), against a bar of 11% and 64% for predicting no change", "least_change_taken_as_resolved": "26%"}, "refractive index": {"bar": "missed, with an error in a change of 4.1% among films, against a bar of 3.5% and 19% for predicting no change", "least_change_taken_as_resolved": "7%"}, "dielectric constant κ": {"bar": "missed, with an error in a change of 37% (45% among films), against a bar of 15% and 90% for predicting no change", "least_change_taken_as_resolved": "57%"}, "Tauc gap": {"bar": "missed, with an error in a change of 23%, against a bar of 9% and 39% for predicting no change", "least_change_taken_as_resolved": "26%"}, "mean bond length": {"bar": "missed, with an error in a change of 2.7% among films, against a bar of 2% and 22% for predicting no change", "least_change_taken_as_resolved": "4%"}, "mean coordination number": {"bar": "missed, with an error in a change of 13% (15% among films), against a bar of 10% and 69% for predicting no change", "least_change_taken_as_resolved": "17%"}}}, "atoms_in_the_cell": {"Al": 6, "Lu": 9, "O": 65, "Ta": 17}, "density_g_per_cm3": 7.853, "youngs_modulus_gpa": 114.533, "mean_coordination": 5.812, "mean_bond_length_angstrom": 2.035, "formation_energy_ev_per_atom": -3.253, "static_dielectric_constant": 17.256, "refractive_index": 2.05, "tauc_gap_ev": 4.704, "bulk_modulus_gpa": 92.917, "shear_modulus_gpa": 44.236, "electronic_dielectric_constant": 4.055, "hse06_gap_between_levels_at_gamma_ev": 4.616, "failures": [], "structure_from_the_learned_potential": {"cubic_cell_side_angstrom": 10.828, "positions_angstrom": {"Al": [[2.929, 0.704, 3.259], [2.946, 3.817, 3.035], [0.321, 3.187, 9.95], [8.939, 7.809, 10.712], [10.08, 9.761, 8.193], [0.915, 1.529, 7.232]], "Lu": [[7.85, 5.596, 7.631], [4.811, 10.158, 0.347], [0.173, 6.269, 8.981], [3.309, 2.904, 6.129], [8.115, 9.679, 5.776], [0.147, 3.012, 2.151], [8.249, 0.21, 1.239], [8.687, 2.291, 8.505], [2.367, 8.691, 2.121]], "O": [[10.291, 1.94, 6.132], [10.168, 5.904, 6.992], [10.244, 10.449, 4.859], [6.081, 5.37, 0.308], [6.818, 8.866, 7.454], [5.225, 2.793, 10.226], [9.89, 4.921, 1.375], [5.707, 3.415, 5.586], [3.758, 10.476, 2.123], [10.747, 5.532, 4.672], [1.763, 7.519, 8.583], [8.684, 6.248, 9.588], [4.414, 8.267, 8.378], [9.136, 9.05, 1.249], [9.577, 1.326, 2.522], [7.278, 4.122, 9.249], [10.602, 7.237, 10.819], [8.642, 0.001, 7.656], [5.896, 10.163, 5.483], [8.905, 8.888, 9.299], [1.61, 4.661, 2.242], [7.545, 3.427, 1.279], [6.921, 9.391, 10.782], [4.951, 7.15, 5.612], [0.859, 2.012, 0.31], [5.499, 0.086, 9.077], [3.364, 9.617, 6.352], [0.995, 4.763, 10.08], [0.576, 7.402, 2.67], [2.545, 1.621, 8.092], [5.763, 5.652, 7.831], [3.8, 6.904, 2.619], [6.359, 2.121, 3.4], [8.933, 7.812, 4.409], [9.705, 8.455, 6.867], [3.361, 0.925, 10.417], [3.562, 4.423, 4.588], [5.04, 1.446, 6.976], [4.125, 1.338, 4.441], [0.595, 10.508, 7.256], [1.007, 10.334, 1.502], [4.243, 3.439, 1.929], [10.806, 2.212, 8.563], [1.907, 1.138, 5.719], [2.741, 9.347, 10.578], [7.832, 1.083, 5.275], [6.147, 0.857, 1.13], [6.327, 8.008, 2.748], [9.413, 3.507, 10.207], [2.214, 6.979, 0.583], [1.267, 3.687, 6.584], [7.909, 10.002, 3.272], [1.188, 8.105, 5.5], [2.04, 10.096, 3.858], [7.28, 5.742, 5.546], [8.08, 0.805, 9.971], [0.154, 10.34, 9.66], [8.067, 6.791, 1.198], [4.169, 3.552, 8.129], [3.831, 5.781, 9.782], [4.782, 7.909, 0.373], [10.068, 3.195, 4.128], [8.811, 3.804, 6.948], [5.933, 5.322, 3.189], [2.037, 2.231, 3.048]], "Ta": [[9.522, 1.268, 4.461], [5.594, 5.27, 4.998], [1.483, 0.154, 10.732], [5.823, 1.398, 5.208], [5.264, 4.651, 9.322], [5.018, 8.698, 6.627], [7.302, 10.092, 9.095], [1.666, 10.049, 5.696], [4.27, 1.678, 8.884], [8.208, 4.871, 0.19], [8.194, 8.259, 2.699], [0.689, 6.142, 1.352], [5.362, 6.699, 1.749], [10.426, 7.211, 5.508], [5.889, 2.621, 1.672], [10.413, 4.026, 5.884], [3.198, 7.59, 9.741]]}}, "structure_relaxed_by_dft": {"cubic_cell_side_angstrom": 10.736, "positions_angstrom": {"Al": [[2.883, 0.822, 3.186], [2.875, 3.904, 2.911], [0.3, 3.355, 9.89], [8.554, 7.789, 10.472], [10.118, 9.774, 8.148], [1.0, 1.675, 7.277]], "Lu": [[7.678, 5.48, 7.464], [4.818, 9.988, 0.439], [10.631, 6.699, 8.66], [3.325, 2.94, 6.036], [7.929, 9.573, 5.563], [0.084, 3.099, 2.166], [8.336, 0.283, 1.267], [8.55, 2.276, 8.52], [2.407, 8.616, 2.633]], "O": [[10.323, 1.944, 6.037], [9.934, 5.887, 6.741], [10.182, 10.342, 4.949], [6.042, 5.282, 0.314], [6.761, 8.655, 7.227], [5.284, 2.709, 10.181], [9.699, 4.893, 1.381], [5.594, 3.425, 5.552], [3.816, 10.267, 2.313], [0.334, 5.389, 4.664], [1.833, 7.331, 8.565], [8.462, 6.159, 9.457], [4.422, 8.046, 8.354], [8.947, 9.023, 1.068], [9.677, 1.307, 2.545], [7.173, 4.004, 9.143], [10.313, 7.312, 10.689], [8.591, 10.61, 7.474], [5.743, 10.099, 5.417], [9.003, 8.591, 8.883], [1.571, 4.812, 2.12], [7.479, 3.295, 1.275], [6.946, 8.767, 10.291], [4.75, 6.995, 5.562], [0.938, 2.171, 0.3], [5.477, 10.711, 9.006], [3.153, 9.332, 6.331], [0.706, 5.062, 10.055], [10.403, 7.237, 2.672], [2.392, 1.395, 8.511], [5.598, 5.603, 7.852], [3.989, 6.91, 2.794], [6.296, 2.021, 3.366], [8.852, 7.755, 4.65], [10.673, 8.381, 6.76], [3.547, 1.0, 10.672], [3.496, 4.463, 4.47], [4.936, 1.44, 6.972], [4.054, 1.439, 4.376], [0.61, 10.667, 7.32], [1.288, 10.282, 1.458], [4.159, 3.318, 1.888], [10.681, 2.433, 8.473], [2.053, 1.128, 5.902], [2.843, 9.44, 10.143], [7.749, 1.091, 5.247], [6.224, 0.709, 1.14], [6.575, 7.852, 2.9], [9.29, 3.391, 10.237], [2.057, 7.282, 0.825], [1.315, 3.615, 6.625], [8.15, 9.874, 3.281], [1.399, 8.072, 4.654], [1.876, 10.357, 3.929], [7.103, 5.713, 5.419], [8.043, 0.573, 9.836], [0.105, 10.363, 9.69], [7.907, 6.702, 1.169], [3.978, 3.445, 8.19], [3.707, 5.668, 9.936], [4.751, 7.808, 0.466], [9.791, 3.26, 4.135], [8.691, 3.696, 6.854], [5.942, 5.087, 3.006], [1.952, 2.357, 3.067]], "Ta": [[9.459, 1.265, 4.467], [5.449, 5.218, 4.801], [1.601, 0.286, 10.582], [5.731, 1.357, 5.169], [5.119, 4.594, 9.313], [4.841, 8.515, 6.594], [7.237, 9.864, 8.823], [1.444, 9.956, 5.727], [4.232, 1.599, 8.921], [8.064, 4.807, 0.172], [8.509, 8.076, 2.659], [0.499, 6.155, 1.132], [5.532, 6.679, 1.826], [10.59, 7.138, 5.178], [5.818, 2.512, 1.617], [10.349, 3.998, 5.875], [3.163, 7.546, 9.798]]}}, "run_times": ["melt and quench on the learned potential PET-MAD-S 1.6 (with VASP's single points, to correct its pressure), 6 runs (97 to 103 atoms): 3,366 to 5,742 s each on 4 vCPUs (Intel Xeon).", "r²SCAN+rVV10 relaxation in VASP, 6 runs (97 to 103 atoms): 1,863 to 8,209 s each on 16 vCPUs (AMD EPYC, Intel Xeon).", "r²SCAN response to a field in VASP, 3 runs (97 to 102 atoms): 3,034 to 3,993 s each on 16 vCPUs (AMD EPYC).", "r²SCAN+rVV10 force constants in VASP, 3 runs (97 to 102 atoms): 958 to 1,068 s each on 16 vCPUs (AMD EPYC).", "r²SCAN+rVV10 elastic constants in VASP, with no result: 2,028 s on 16 vCPUs (AMD EPYC).", "HSE06 levels in VASP, 3 runs (97 to 102 atoms): 479 to 577 s each on 16 vCPUs (AMD EPYC).", "r²SCAN optical spectrum in VASP, 3 runs (97 to 102 atoms): 787 to 1,409 s each on 16 vCPUs (AMD EPYC).", "r²SCAN+rVV10 elastic constants in VASP, 4 runs (97 to 103 atoms): 1,235 to 1,750 s each on 16 vCPUs (AMD EPYC, Intel Xeon)."]}